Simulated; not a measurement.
{"formula": "YOF", "space_group": "F-43m", "property": "Bader charges", "method": {"name": "r²SCAN, with Bader's analysis of the density", "program": "our DFT code", "known_error": "In our tests on over 100 crystals, our DFT code's and VASP's mean charges of an element differed by 0.01 e in the median, and by about 0.3 e at most, in perchlorates, where our DFT code's match a calculation with all the electrons."}, "notes": ["A Bader charge is not an oxidation state: in a salt it's usually smaller, and in an alloy it also counts how the atoms share the space.", "Our own script averages the atoms' charges, and gives any maximum of the density on a bond between two like atoms of a non-metal or metalloid to those atoms.", "The remaining notes are on the crystal's structure and ground state.", "The gap in r²SCAN is typically 20 to 30% too narrow, by our tests."], "values": {"mean_charges_e": {"Y": 2.31, "O": -1.45, "F": -0.86}, "mean_basin_volumes_Å3": {"Y": 12.0, "O": 15.3, "F": 11.7}}, "structure": {"cell": {"a": 5.382}, "sites": [["Y", "4a", 0, 0, 0], ["O", "4c", 0.25, 0.25, 0.25], ["F", "4d", 0.75, 0.75, 0.75]], "relaxed_in": "r²SCAN", "starting_structure": "a calculated one from the Materials Project"}, "ground_state": {"method": "r²SCAN", "program": "our DFT code", "energy_above_hull_meV_per_atom": 47, "magnetic_order": "none"}, "notes_on_the_results": {"notes": ["The remaining notes are on the crystal's structure and ground state.", "The crystal lies 47 meV per atom above another structure of this formula, a measured one (COD 2106385) in space group R-3m."]}, "run_times": {"this_property": ["Our DFT code, r²SCAN single point with Bader charges (3 atoms, 1,024 k-points): 3 s on 4 vCPUs (AMD EPYC)."]}}